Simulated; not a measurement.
{"material": "amorphous Sc₀.₈Al₀.₂O₁.₂₉N₀.₁₄ on GaN", "family": "amorphous insulators on GaN and silicon carbide", "design": {"channel": "GaN", "host": "Sc", "guest": "Al", "share": 0.2, "nitrogen": 0.1}, "what": "band alignment of amorphous Sc₀.₈Al₀.₂O₁.₂₉N₀.₁₄ on GaN(0001)", "method": "The line-up is the mean of 10 stacks in r²SCAN, and the insulator's edges are the median of 6 vibrating cells in dielectric-dependent PBE0. All were quenched with the learned potential PET-MAD. The channel's edges are HSE06's, with spin–orbit coupling. The code is our DFT code, but for the channel's lattice and spin–orbit shift and the permittivity, which are VASP's. The interfaces are abrupt, with no interlayer. A stack has a gap if r²SCAN gives it over 0.3 eV at its one k-point. The others are averaged in, and the barriers are unsound if they are the majority. The optical permittivity is from r²SCAN in VASP.", "check_against_measurements": {"summary": "Barriers for holes were compared with 18 photoemission values from three groups, mostly of simple oxides on GaN. A change of insulator within one group's values was 0.63 eV off, against 1.03 eV for predicting no change, but among the metal oxides alone it was hardly better than predicting no change. Barriers for electrons failed the same check (1.6 eV off, no better than no change), and oxynitrides, the interface's own dipole and the other properties are unchecked.", "properties": {"barrier for holes": {"bar": "missed, with an error in a change of 0.63 eV, where 0.5 was allowed and predicting no change gives 1.03", "least_change_taken_as_resolved": "0.65 eV"}}, "failed": {"barrier for electrons": "an error in a change of 1.63 eV, against a bar of 0.50 and 1.60 for predicting no change"}}, "known_limit": "Against 12 measured cases on GaN and SiC, ten of this method's conduction edges were within about 0.8 eV, as often high as low. MgO's was about 3 eV too low, and that of an oxide of Al and Ti 1.5 eV too high. So a change in the barrier for electrons between insulators was no better than predicting none.", "caveats": ["By our own rule, a cell is partly crystallised if its cations' strongest Bragg peak is over half a perfect crystal's. Glassy ones have 0.15 to 0.4 of it, and some lie between.", "The hybrid's gaps of these glasses can miss those of real films by about 2 eV either way. Silica's is 9.9 eV against a measured 8.9 (Afanas'ev and Stesmans, 2000), and MgO's barriers on GaN are 2.3 eV for holes and 0.1 for electrons, against a measured 1.2 and 2.8 (Supardan and colleagues, 2019)."], "percent_of_stacks_with_a_gap": 100.0, "channel_gap_ev": 3.154, "values": {"electron_barrier_ev": 1.681, "hole_barrier_ev": 0.355, "insulator_gap_ev": 5.19}, "standard_errors_of_sampling": {"electron_barrier_ev": 0.171, "hole_barrier_ev": 0.215, "insulator_gap_ev": 0.113}, "partly_crystallised_but_counted_with_the_rest": {"stacks": "0 of 10", "cells_of_the_glass": "0 of 6"}, "definitions": "The barrier for holes is the channel's valence edge less the insulator's, and that for electrons is the insulator's conduction edge less the channel's. By our own rule, the glass's valence edge passes over one filled level for every 20 anions, which in oxides usually puts it 0.2 to 0.7 eV under the highest, and with nitrogen can put it further. Its conduction edge passes over up to as many empty levels that are spread over fewer than ten atoms.", "run_times": ["r²SCAN and HSE06 on the channel's crystal in our DFT code (4 atoms): 11 s on 16 vCPUs (Intel Xeon).", "melt, quench and vibrations of the glass with PET-MAD, 6 runs (109 atoms): 1,763 to 2,890 s each on 4 vCPUs (AMD EPYC).", "r²SCAN relaxation of the glass in our DFT code, 6 runs (109 atoms): 125 to 266 s each on 16 vCPUs (AMD EPYC, Intel Xeon).", "levels of the glass in our DFT code, once with HSE06 and twice with dielectric-dependent PBE0, 6 runs (109 atoms): 244 to 456 s each on 16 vCPUs (AMD EPYC, Intel Xeon).", "melt and quench of the insulator on the channel with PET-MAD, 10 runs (298 atoms): 784 to 1,813 s each on 16 vCPUs (AMD EPYC, Intel Xeon).", "r²SCAN relaxation of the stack in our DFT code, 10 runs (388 atoms): 378 to 785 s each on 16 vCPUs (AMD EPYC, Intel Xeon)."]}